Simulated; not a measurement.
{"series": "Core levels after adsorption of HCOOH on Si(100)", "what_changes": "how the surface is ended", "about": "These values are gathered from the members' own records, and the series may have further members that aren't given here. A pair of members is compared in the methods that have both. The methods disagree on it if two put it in opposite orders, each by more than any stated margin, and it's otherwise too close to tell if one is within that margin. Signs are counted likewise. A percentage is null where the mean size is within the margin. Agreement between methods doesn't show that they're right.", "quantities": [{"quantity": "O 1s binding energy from the clean face's vacuum level, in eV", "methods_and_checks": ["Plane-wave PAW DFT in VASP 6.6.1, as the difference of total energies with and without a core hole, corrected on a surface for the hole's periodic images. Each functional takes the same structure, which r²SCAN+rVV10 in our DFT code relaxed, mostly from a learned potential's proposal. Each element's binding energies are tied to one measured line, so the functionals' agreement on their size shows little, and it's their changes between members that test them. The runs have a frozen core, and on our test molecules r²SCAN's 2p shifts of Al, Si, P and S were on average 6 to 7% larger than all-electron PySCF's, by up to 0.6 eV, and some metals' were off by as large a share or more. A small shift whose initial- and final-state parts nearly cancel can be off by a larger one. A member with unlike atoms of an element gives the sort that its note names. Unless the quantity names an element, that atom can be of another element from one member to the next, as the one that binds comes first. Outside metals each face has its own zero, its vacuum level, so a change of binding energy between faces includes that of their potentials, and spectra wouldn't show it as it stands. Members can differ in their site and coverage, and their own records have the known errors."], "members": [{"member": "bare Si(100), with buckled dimers (p(2×2))", "note": "1s of O in HCOOH, bonded to C, and to Si of the surface", "r²SCAN": 535.95, "HSE06": 535.89, "PBEsol": 536.04}, {"member": "Si(100)-(2×1), with one OH and one H on each dimer, and every OH on the same side of the row", "note": "1s of O in HCOOH (which has no bond to the surface), bonded to C; its own record has a doubt. Its energy was slow to settle, probably as electrons drifted into a level that the hole pulls down, so every functional's value may include some or all of that transfer.", "r²SCAN": 536.93, "HSE06": 536.94, "PBEsol": 536.95}], "agreement": {"margin": 0.1, "all methods": {"on_each_member's_sign": {"agree": 2, "disagree": 0}, "on_each_pair's_order": {"agree": 1, "disagree": 0}}, "HSE06 against r²SCAN": {"on_each_member's_sign": {"agree": 2, "disagree": 0}, "on_each_pair's_order": {"agree": 1, "disagree": 0}, "mean_difference": -0.025, "mean_absolute_difference_as_percent_of_the_mean_size": 0.0, "mean_absolute_difference_in_changes_between_members_as_percent_of_their_mean_size": 7.1}, "PBEsol against r²SCAN": {"on_each_member's_sign": {"agree": 2, "disagree": 0}, "on_each_pair's_order": {"agree": 1, "disagree": 0}, "mean_difference": 0.055, "mean_absolute_difference_as_percent_of_the_mean_size": 0.0, "mean_absolute_difference_in_changes_between_members_as_percent_of_their_mean_size": 7.1}}}, {"quantity": "shift from free HCOOH's O bonded to C, in eV", "methods_and_checks": ["Plane-wave PAW DFT in VASP 6.6.1, as the difference of total energies with and without a core hole, corrected on a surface for the hole's periodic images. Each functional takes the same structure, which r²SCAN+rVV10 in our DFT code relaxed, mostly from a learned potential's proposal. Each element's binding energies are tied to one measured line, so the functionals' agreement on their size shows little, and it's their changes between members that test them. The runs have a frozen core, and on our test molecules r²SCAN's 2p shifts of Al, Si, P and S were on average 6 to 7% larger than all-electron PySCF's, by up to 0.6 eV, and some metals' were off by as large a share or more. A small shift whose initial- and final-state parts nearly cancel can be off by a larger one. A member with unlike atoms of an element gives the sort that its note names. Unless the quantity names an element, that atom can be of another element from one member to the next, as the one that binds comes first. Outside metals each face has its own zero, its vacuum level, so a change of binding energy between faces includes that of their potentials, and spectra wouldn't show it as it stands. Members can differ in their site and coverage, and their own records have the known errors."], "members": [{"member": "bare Si(100), with buckled dimers (p(2×2))", "note": "1s of O in HCOOH, bonded to C, and to Si of the surface; counted from free HCOOH's O bonded to C", "HSE06": -2.98, "PBEsol": -2.92}, {"member": "Si(100)-(2×1), with one OH and one H on each dimer, and every OH on the same side of the row", "note": "1s of O in HCOOH (which has no bond to the surface), bonded to C; counted from free HCOOH's O bonded to C; its own record has a doubt. Its energy was slow to settle, probably as electrons drifted into a level that the hole pulls down, so every functional's value may include some or all of that transfer.", "r²SCAN": -1.95, "HSE06": -1.93, "PBEsol": -2.01}]}, {"quantity": "C 1s binding energy from the clean face's vacuum level, in eV", "methods_and_checks": ["Plane-wave PAW DFT in VASP 6.6.1, as the difference of total energies with and without a core hole, corrected on a surface for the hole's periodic images. Each functional takes the same structure, which r²SCAN+rVV10 in our DFT code relaxed, mostly from a learned potential's proposal. Each element's binding energies are tied to one measured line, so the functionals' agreement on their size shows little, and it's their changes between members that test them. The runs have a frozen core, and on our test molecules r²SCAN's 2p shifts of Al, Si, P and S were on average 6 to 7% larger than all-electron PySCF's, by up to 0.6 eV, and some metals' were off by as large a share or more. A small shift whose initial- and final-state parts nearly cancel can be off by a larger one. A member with unlike atoms of an element gives the sort that its note names. Unless the quantity names an element, that atom can be of another element from one member to the next, as the one that binds comes first. Outside metals each face has its own zero, its vacuum level, so a change of binding energy between faces includes that of their potentials, and spectra wouldn't show it as it stands. Members can differ in their site and coverage, and their own records have the known errors."], "members": [{"member": "bare Si(100), with buckled dimers (p(2×2))", "note": "1s of C in HCOOH, bonded to H and 2 O, and to Si of the surface", "r²SCAN": 291.45, "HSE06": 291.47, "PBEsol": 291.44}, {"member": "Si(100)-(2×1), with one OH and one H on each dimer, and every OH on the same side of the row", "note": "1s of C in HCOOH (which has no bond to the surface), bonded to H and 2 O; its own record has a doubt. Its energy was slow to settle, probably as electrons drifted into a level that the hole pulls down, so every functional's value may include some or all of that transfer.", "r²SCAN": 292.78, "HSE06": 293.24, "PBEsol": 292.62}], "agreement": {"margin": 0.1, "all methods": {"on_each_member's_sign": {"agree": 2, "disagree": 0}, "on_each_pair's_order": {"agree": 1, "disagree": 0}}, "HSE06 against r²SCAN": {"on_each_member's_sign": {"agree": 2, "disagree": 0}, "on_each_pair's_order": {"agree": 1, "disagree": 0}, "mean_difference": 0.24, "mean_absolute_difference_as_percent_of_the_mean_size": 0.1, "mean_absolute_difference_in_changes_between_members_as_percent_of_their_mean_size": 33.1}, "PBEsol against r²SCAN": {"on_each_member's_sign": {"agree": 2, "disagree": 0}, "on_each_pair's_order": {"agree": 1, "disagree": 0}, "mean_difference": -0.085, "mean_absolute_difference_as_percent_of_the_mean_size": 0.0, "mean_absolute_difference_in_changes_between_members_as_percent_of_their_mean_size": 11.3}}}, {"quantity": "shift from free HCOOH's C bonded to H and 2 O, in eV", "methods_and_checks": ["Plane-wave PAW DFT in VASP 6.6.1, as the difference of total energies with and without a core hole, corrected on a surface for the hole's periodic images. Each functional takes the same structure, which r²SCAN+rVV10 in our DFT code relaxed, mostly from a learned potential's proposal. Each element's binding energies are tied to one measured line, so the functionals' agreement on their size shows little, and it's their changes between members that test them. The runs have a frozen core, and on our test molecules r²SCAN's 2p shifts of Al, Si, P and S were on average 6 to 7% larger than all-electron PySCF's, by up to 0.6 eV, and some metals' were off by as large a share or more. A small shift whose initial- and final-state parts nearly cancel can be off by a larger one. A member with unlike atoms of an element gives the sort that its note names. Unless the quantity names an element, that atom can be of another element from one member to the next, as the one that binds comes first. Outside metals each face has its own zero, its vacuum level, so a change of binding energy between faces includes that of their potentials, and spectra wouldn't show it as it stands. Members can differ in their site and coverage, and their own records have the known errors."], "members": [{"member": "bare Si(100), with buckled dimers (p(2×2))", "note": "1s of C in HCOOH, bonded to H and 2 O, and to Si of the surface; counted from free HCOOH's C bonded to H and 2 O", "r²SCAN": -4.28, "HSE06": -4.44, "PBEsol": -4.15}, {"member": "Si(100)-(2×1), with one OH and one H on each dimer, and every OH on the same side of the row", "note": "1s of C in HCOOH (which has no bond to the surface), bonded to H and 2 O; counted from free HCOOH's C bonded to H and 2 O; its own record has a doubt. Its energy was slow to settle, probably as electrons drifted into a level that the hole pulls down, so every functional's value may include some or all of that transfer.", "r²SCAN": -2.95, "HSE06": -2.67, "PBEsol": -2.97}], "agreement": {"margin": 0.1, "all methods": {"on_each_member's_sign": {"agree": 2, "disagree": 0}, "on_each_pair's_order": {"agree": 1, "disagree": 0}}, "HSE06 against r²SCAN": {"on_each_member's_sign": {"agree": 2, "disagree": 0}, "on_each_pair's_order": {"agree": 1, "disagree": 0}, "mean_difference": 0.06, "mean_absolute_difference_as_percent_of_the_mean_size": 6.1, "mean_absolute_difference_in_changes_between_members_as_percent_of_their_mean_size": 33.1}, "PBEsol against r²SCAN": {"on_each_member's_sign": {"agree": 2, "disagree": 0}, "on_each_pair's_order": {"agree": 1, "disagree": 0}, "mean_difference": 0.055, "mean_absolute_difference_as_percent_of_the_mean_size": 2.1, "mean_absolute_difference_in_changes_between_members_as_percent_of_their_mean_size": 11.3}}}, {"quantity": "shift from free HCOOH's O bonded to H and C, in eV", "methods_and_checks": ["Plane-wave PAW DFT in VASP 6.6.1, as the difference of total energies with and without a core hole, corrected on a surface for the hole's periodic images. Each functional takes the same structure, which r²SCAN+rVV10 in our DFT code relaxed, mostly from a learned potential's proposal. Each element's binding energies are tied to one measured line, so the functionals' agreement on their size shows little, and it's their changes between members that test them. The runs have a frozen core, and on our test molecules r²SCAN's 2p shifts of Al, Si, P and S were on average 6 to 7% larger than all-electron PySCF's, by up to 0.6 eV, and some metals' were off by as large a share or more. A small shift whose initial- and final-state parts nearly cancel can be off by a larger one. A member with unlike atoms of an element gives the sort that its note names. Unless the quantity names an element, that atom can be of another element from one member to the next, as the one that binds comes first. Outside metals each face has its own zero, its vacuum level, so a change of binding energy between faces includes that of their potentials, and spectra wouldn't show it as it stands. Members can differ in their site and coverage, and their own records have the known errors."], "members": [{"member": "bare Si(100), with buckled dimers (p(2×2))", "note": "1s of O in HCOOH, bonded to H and C; counted from free HCOOH's O bonded to H and C", "r²SCAN": -3.62, "HSE06": -3.69, "PBEsol": -3.62}, {"member": "Si(100)-(2×1), with one OH and one H on each dimer, and every OH on the same side of the row", "note": "1s of O in HCOOH (which has no bond to the surface), bonded to H and C; counted from free HCOOH's O bonded to H and C; its own record has a doubt. Its energy was slow to settle, probably as electrons drifted into a level that the hole pulls down, so every functional's value may include some or all of that transfer.", "r²SCAN": -2.42, "HSE06": -2.38, "PBEsol": -2.48}], "agreement": {"margin": 0.1, "all methods": {"on_each_member's_sign": {"agree": 2, "disagree": 0}, "on_each_pair's_order": {"agree": 1, "disagree": 0}}, "HSE06 against r²SCAN": {"on_each_member's_sign": {"agree": 2, "disagree": 0}, "on_each_pair's_order": {"agree": 1, "disagree": 0}, "mean_difference": -0.015, "mean_absolute_difference_as_percent_of_the_mean_size": 1.8, "mean_absolute_difference_in_changes_between_members_as_percent_of_their_mean_size": 9.2}, "PBEsol against r²SCAN": {"on_each_member's_sign": {"agree": 2, "disagree": 0}, "on_each_pair's_order": {"agree": 1, "disagree": 0}, "mean_difference": -0.03, "mean_absolute_difference_as_percent_of_the_mean_size": 1.0, "mean_absolute_difference_in_changes_between_members_as_percent_of_their_mean_size": 5.0}}}]}